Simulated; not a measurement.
{"formula": "Ca2Pm3Tl4", "space_group": "P-3m1", "property": "relaxed structure and formation energy", "method": {"name": "r²SCAN", "program": "our DFT code", "known_error": "On compounds of trivalent lanthanides with 4f in the core in our tests, it missed measured volumes by 1.5% and five formation enthalpies by 0.1 eV per atom on average. Its competing phases and elements may have used any of our builds. Put on one zero, their energies agreed within 0.13 meV per atom in nine of ten, but about one magnetic run in fifty ended in another state."}, "notes": ["A learned potential took the relaxation's first steps, and DFT finished it. No distortion of lower symmetry was looked for, except any that an order of spins or orbitals brings, so the crystal may be unstable against one.", "The values with spin–orbit coupling rest on a further run, with no atom moved. All the others leave it out. In our tests on six compounds, our DFT code and VASP differed by 0.01 eV per atom on average in the coupling's effect on the formation energy. The coupling's change in the states at the Fermi level is from a coarse mesh of k-points, which in our tests left it up to 0.06 per eV per atom off.", "The hull is built from a list of measured and predicted phases of these elements, in the same method. Most of those were relaxed by a learned potential and then loosely by DFT, which in a few left the potential's cell as it was.", "The density takes Pm's mass number as 145.", "The states at the Fermi level are averaged over about 0.1 eV.", "A label such as Pm1 counts that element's sites, in the structure's order.", "The formation energy is relative to fcc Ca, double hcp Pm and hcp Tl.", "Our list of phases has no other structure of this formula, so none was compared.", "Pm is calculated as trivalent, with its 4f electrons held in the core, so their moment and levels are left out. Its PAW file is pslibrary's, regenerated with an added f projector that was set by agreement with VASP.", "Holding 4f in the core leaves false steps in formation energy from one lanthanide to the next. The energy above the hull mostly cancels these steps. A frozen 4f shell overstates the lanthanides' contraction.", "Promethium has no stable isotope, so this crystal is radioactive.", "Its values with spin–orbit coupling are our DFT code's without it, plus the changes that VASP finds in r²SCAN, since our DFT code can't add it with our PAW files that hold 4f electrons in the core."], "values": {"formation_energy_eV_per_atom": -0.453, "energy_above_hull_meV_per_atom": 54, "band_gap_eV": 0.0, "states_at_fermi_level_per_eV_per_atom": 0.58, "unenhanced_sommerfeld_coefficient_mJ_per_K2_per_mol_of_atoms": 1.37, "density_g_per_cm3": 8.26, "volume_Å3_per_atom": 29.74, "magnetic_order_without_4f_moments": "none", "formation_energy_with_spin_orbit_eV_per_atom": -0.491, "band_gap_with_spin_orbit_eV": 0.0, "states_at_fermi_level_with_spin_orbit_per_eV_per_atom": 0.62, "dimensions_of_bonding": 3, "is_polar": false, "nearest_neighbours_Å": {"Tl–Tl": 3.16, "Pm–Tl": 3.19, "Ca–Tl": 3.35}, "neighbours": {"Ca": "7 Tl (1 at 3.35, 3 at 3.39 and 3 at 3.41 Å) and 7 Pm (3 at 3.71, 3 at 3.90 and 1 at 3.91 Å)", "Pm1": "8 Tl (6 at 3.28 and 2 at 3.70 Å) and 6 Ca at 3.90 Å", "Pm2": "4 Tl (3 at 3.19 and 1 at 3.31 Å), 3 Pm at 3.66 Å and 4 Ca (3 at 3.71 and 1 at 3.91 Å)", "Tl1": "1 Tl at 3.16 Å, 4 Pm (3 at 3.19 and 1 at 3.70 Å) and 3 Ca at 3.41 Å", "Tl2": "4 Pm (3 at 3.28 and 1 at 3.31 Å), 4 Ca (1 at 3.35 and 3 at 3.39 Å) and 3 Tl at 3.73 Å"}, "lowest_mixture_of_other_formulas": [{"formula": "Pm3Tl2", "space_group": "I4/mcm", "share_of_atoms": 0.556, "formation_energy_eV_per_atom": -0.49, "structure_is_by_analogy": true}, {"formula": "CaTl", "space_group": "Pm-3m", "share_of_atoms": 0.444, "formation_energy_eV_per_atom": -0.528, "structure_is_from": "the Materials Project"}], "energy_above_that_mixture_meV_per_atom": 54}, "structure": {"cell": {"a": 5.41, "c": 10.563}, "sites": [["Ca", "2d", "1/3", "2/3", 0.2205], ["Pm", "1a", 0, 0, 0], ["Pm", "2d", "1/3", "2/3", 0.5902], ["Tl", "2c", 0, 0, 0.3506], ["Tl", "2d", "1/3", "2/3", 0.9039]], "relaxed_in": "r²SCAN", "before_relaxation": {"source": "a calculated one from the Alexandria database", "space_group": "P-3m1", "cell": {"a": 5.437, "c": 10.621}, "sites": [["Ca", "2d", "1/3", "2/3", 0.2214], ["Pm", "1a", 0, 0, 0], ["Pm", "2d", "1/3", "2/3", 0.5875], ["Tl", "2c", 0, 0, 0.3484], ["Tl", "2d", "1/3", "2/3", 0.9027]]}}, "notes_on_the_results": {"notes": ["No lower state came from starting with parallel or opposed spins."]}, "run_times": {"relaxation_and_ground_state": ["The learned potential PET-OMat, first guess at the structure, which DFT may not use (9 atoms): 9 s on 4 vCPUs (AMD EPYC).", "Our DFT code, r²SCAN single point, 9 runs (9 atoms): from 15 s (192 k-points, light settings) to 44 s (196 k-points, spin-polarised, light settings) on 4 vCPUs (Intel Xeon), summing to 4.5 min.", "Our DFT code, r²SCAN single point, 3 runs (18 atoms, spin-polarised, light settings): from 14 s (98 k-points) to 40 s (96 k-points) on 16 vCPUs (Intel Xeon), summing to 70 s.", "Our DFT code, r²SCAN relaxation (9 atoms, 196 k-points, 5 steps): 11 s on 16 vCPUs (Intel Xeon).", "Our DFT code, r²SCAN single point with band energies (9 atoms, 243 k-points, bands at 117 k-points): 15 s on 16 vCPUs (Intel Xeon)."]}}